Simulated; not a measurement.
{"formula": "Ho3FeB7", "space_group": "Cmcm", "property": "electric field gradients and quadrupole couplings", "method": {"name": "r²SCAN", "program": "our DFT code", "known_error": "In our tests on 74 crystals, none a known magnet or with a U, 83 quadrupole couplings lay typically 10% from the measured ones, but small ones can be far off, and in four salts with nearly degenerate d orbitals Fe's Mössbauer splittings were mostly 1.6 to 3 times too large."}, "notes": ["The gradients are for atoms at rest. Vzz is the tensor's principal value of largest size. A coupling is the size of eQVzz/h, for the isotope's tabulated quadrupole moment Q (Stone, IAEA, INDC(NDS)-0833, 2021). A site's number counts its element's sites in the structure's order.", "The gradients are those of the magnetic state, whose order, uneven filling of the orbitals or slight distortion can give a site a gradient or an asymmetry that the structure's symmetry forbids. Where it makes a site's atoms differ, the largest is given. An NQR line leaves out the hyperfine field of that order, which would split it.", "In our tests on five metals of lanthanides with 4f in the core, each relaxed in both codes, our DFT code's and VASP's gradients at atoms other than the lanthanide and Pt differed by up to a quarter, and small ones and their asymmetries by more.", "Any hyperfine field from the 4f moments of Ho is left out.", "The remaining notes are on the crystal's structure and ground state.", "Ho is calculated as trivalent, with its 4f electrons held in the core, so their moment and levels are left out. Its PAW file is pslibrary's, regenerated with an added f projector that was set by agreement with VASP."], "caution": "Some of these results are doubtful; see the notes after them.", "structure": {"cell": {"a": 3.393, "b": 15.6, "c": 9.25}, "sites": [["Ho", "4c", 0, 0.2431, 0.25], ["Ho", "8f", 0, 0.1048, 0.5601], ["Fe", "4c", 0, 0.0541, 0.25], ["B", "4c", 0, 0.4591, 0.25], ["B", "8f", 0, 0.2726, 0.5328], ["B", "8f", 0, 0.3701, 0.6532], ["B", "8f", 0, 0.4784, 0.5991]], "relaxed_in": "r²SCAN", "starting_structure": "a calculated one from the Materials Project"}, "values": {"sites": {"Ho1": {"Vzz_1e21_V_per_m2": null}, "Ho2": {"Vzz_1e21_V_per_m2": null}, "Fe": {"Vzz_1e21_V_per_m2": 2.23, "asymmetry": 0.95}, "B1": {"Vzz_1e21_V_per_m2": -0.97, "asymmetry": 0.88, "Vzz_axis": "along c", "isotope": "11B", "quadrupole_coupling_size_MHz": 0.948, "highest_NQR_line_MHz": 0.532}, "B2": {"Vzz_1e21_V_per_m2": 0.29, "asymmetry": 0.99, "isotope": "11B", "quadrupole_coupling_size_MHz": 0.281, "highest_NQR_line_MHz": 0.162}, "B3": {"Vzz_1e21_V_per_m2": 0.55, "asymmetry": 0.49, "Vzz_axis": "along a", "isotope": "11B", "quadrupole_coupling_size_MHz": 0.541, "highest_NQR_line_MHz": 0.281}, "B4": {"Vzz_1e21_V_per_m2": -0.77, "asymmetry": 0.49, "Vzz_axis": "at 23° to its shortest bond (to B)", "isotope": "11B", "quadrupole_coupling_size_MHz": 0.758, "highest_NQR_line_MHz": 0.394}}}, "ground_state": {"method": "r²SCAN", "program": "our DFT code", "energy_above_hull_meV_per_atom": 0, "magnetic_order_without_4f_moments": "ferromagnetic", "kind_of_order_is_decided_in_this_method": false}, "notes_on_the_results": {"notes": ["In 10²¹ V/m², Vzz comes out as +14.7 (asymmetry 0.35) at Ho1 and +8.58 (asymmetry 0.34) at Ho2. That isn't given as a value, since the 4f electrons are frozen as a round shell, which leaves out their own gradient.", "By Löwdin's projections, B1's p orbital along the axis of Vzz holds 0.90 electrons, and the two across it 0.87 each on average; B3's p orbital along the axis of Vzz holds 0.86 electrons, and the two across it 0.85 each on average; B4's p orbital along the axis of Vzz holds 0.89 electrons, and the two across it 0.84 each on average. These counts move charge from anions to cations, so they compare only between sites with like neighbours, and to about 0.03 electron. In our tests an imbalance of under 0.2 electron followed the gradient poorly.", "At Fe, a coarser mesh of k-points may change the gradient by up to a quarter, or by 0.04 × 10²¹ V/m² where it is small.", "Where the asymmetry is near 1, Vzz's sign and axis say little.", "The remaining notes are on the crystal's structure and ground state.", "The magnetic order is undecided, since the lowest states are too close to rank with confidence. DFT often gives a metal weak moments, outside its 4f shells, that the real one lacks, so this one's may not be real."]}, "run_times": {"this_property": ["Our DFT code, r²SCAN single point with electric field gradients, 2 runs (22 atoms, spin-polarised): 49 s (450 k-points) and 74 s (800 k-points) on 16 vCPUs (AMD EPYC).", "Our DFT code, r²SCAN single point (22 atoms, 576 k-points, spin-polarised): 89 s on 16 vCPUs (AMD EPYC).", "Together these used 57 vCPU-minutes."]}}